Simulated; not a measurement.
{"fragment": "CH2CCHC", "formula": "C4H3", "face": "Ir(100)", "about": "Part of a network of reactions for the thermal atomic layer deposition of Ir on itself. The slab was cut from the crystal at rev-vdW-DF2's lattice (a = 3.859 Å), and is 7.7 Å thick, with its lowest 60% of atoms held. In rev-vdW-DF2 its surface energy is 22% above that of the lowest face that was tried, (111). In rev-vdW-DF2's tests of this slab with Cl, CO and an adatom, a finer k-mesh than the energies' moved an energy of adsorption by up to 0.009 eV (0.5%), a wider cell (where the site was the same) by 0.02 eV (0.9%), and more held layers by 0.06 eV (3.3%), where the percentages are of those energies' mean size. This face is as it was cut. A real clean Ir(100) takes on a denser, nearly hexagonal top layer, which many adsorbates undo, and which wasn't calculated.", "method": "Plane-wave PAW DFT. rev-vdW-DF2 made the structures and vibrations, from starts that learned potentials proposed, and r²SCAN+rVV10, optB88-vdW and RPBE are single points on those structures. optB88-vdW is close kin to rev-vdW-DF2, so their agreement shows little, and RPBE has no dispersion, so it binds large fragments too weakly. A star marks what is adsorbed. Each fragment is alone in its cell on a clean face, where a film that grows is crowded and rough. Energies are electronic, with no zero-point energy unless they say so. The slab is Ir80, with its lowest 48 atoms held, in a cell of 1.19 nm² by 25 Å, with a dipole correction. Its k-mesh is 2×2 shifted for structures and 3×3 shifted for energies, which are extrapolated from a Gaussian smearing of 0.2 eV. Each energy had a search for lower electronic states. rev-vdW-DF2's also tested for a magnet, and the other methods have spin only where it found one. Free molecules and solids were relaxed in rev-vdW-DF2 too, in cells and meshes of their own, and each method has one cutoff for them and the slab. Atoms count as bonded within 1.22 times the sum of their covalent radii plus 0.1 Å, and hollows of different stacking aren't told apart. Wavenumbers are with the slab held still, so by the reduced mass the stretch of a bond to one of its atoms is too low, by up to about half where that atom is much the lighter.", "search": "The learned potential PET-MAD relaxed 112 starts, which were made by docking it at random sites. It then tried 64 changes to the lowest. Another learned potential relaxed 144 more starts. DFT relaxed 5 of the proposed structures.", "known_errors": ["Against 9 binding energies of H, O and small molecules on Ru, Rh and Ir, derived from measurements, the mean absolute error was 0.33 eV (29% of the mean size) in rev-vdW-DF2, 0.49 (43%) in r²SCAN+rVV10, 0.33 (29%) in optB88-vdW and 0.29 (25%) in RPBE. In rev-vdW-DF2, all of them were too strong. RPBE's error is mostly that of NH₃ and two alkanes, which it binds too weakly or not at all. In rev-vdW-DF2, 7 differences between them of over 0.2 eV (0.61 on average) were 25% off, and 100% had the right sign. So rev-vdW-DF2 missed our pass mark (0.2 eV and 25%, with differences under 50% off and 85% right in sign). Trends between faces are barely tested. No measured case had a halogen, a precursor or a large ligand, or was on Mo or a compound.", "A random 75 early fragments were searched again, about three times as hard and from another seed. In rev-vdW-DF2 that found a state over 0.1 eV lower (3% of a mean formation energy) in 6 of them, by at most 0.8 eV. The larger ones among them had had about 50 to 65 starts on PET-MAD, where later ones have 112."], "first_starts_that_became_something_else_on_PET-MAD": {"CHCCHC* + H*": 2, "CHCCCH* + H*": 1, "cyclo[C(CH2)CCH]*": 1, "[CH]1[C]2[CH2][C]12*": 1, "others": 1}, "formation_energy_eV": {"reaction": "4 CH4(g) → CH2CCHC* + 6.5 H2(g)", "rev-vdW-DF2": 3.49, "r²SCAN+rVV10": 3.78, "optB88-vdW": 3.64, "RPBE": 4.98, "range": "1.49 eV, 38% of their mean size (0.29 eV without RPBE)", "signs": "agree"}, "in_rev-vdW-DF2": {"bonded": "C to 2 Ir (×2); C to 1 Ir (×2)", "bonds_to_the_slab_Å": {"C1–Ir(s)": [1.97, 1.98], "C2–Ir(s)": [2.2], "C4–Ir(s)": [2.04, 2.17], "C5–Ir(s)": [2.21]}, "own_bonds_Å": {"C1–C2": 1.46, "C2–H3": 1.1, "C2–C4": 1.44, "C4–C5": 1.48, "C5–H6": 1.11, "C5–H7": 1.1}, "bader_charge_e": -0.56, "bader_charges_e": {"C1": -0.33, "C2": -0.06, "H3": 0.08, "C4": -0.21, "C5": -0.14, "H6": 0.04, "H7": 0.05}, "work_function_eV": {"clean": 5.81, "with_it": 5.25}, "d_band_centre_of_the_bonded_atoms_when_clean_eV": -2.02, "largest_move_of_a_slab_atom_Å": 0.18, "wavenumbers_cm-1": "138 208 341 371 438 451 452 533 588 614 814 929 988 1060 1099 1180 1299 1373 2820 2946 3027", "poses_and_their_eV_above_it_on_the_structures_mesh": [["C to 2 Ir (×2); C to 1 Ir (×2)", 0.0], ["C to 2 Ir (×3); C to 1 Ir", 0.0], ["C to 2 Ir (×2); C to 1 Ir (×2)", 0.02], ["C to 2 Ir (×2); C to 1 Ir (×2)", 0.17], ["C to 2 Ir (×2); C to 1 Ir (×2)", 0.25]], "structure_Å": "C1 0.00 0.00 1.26; C2 0.40 1.20 1.99; H3 1.08 1.13 2.84; C4 -0.21 2.42 1.53; C5 0.20 3.80 1.90; H6 -0.65 4.45 2.21; H7 0.98 3.86 2.68; Ir(s) 1.27 -0.92 0.08; Ir(s) -1.45 -0.76 0.14; Ir(s) 1.30 1.85 0.09; Ir(s) -1.57 1.99 0.07; Ir(s) 1.20 4.58 0.09"}, "run_times": ["a search for a fragment's poses with the learned potential PET-MAD (87 atoms): 432 s on 16 vCPUs (AMD EPYC).", "relaxations with a learned potential, and not DFT (87 atoms): 15 s on one shared H100.", "rev-vdW-DF2 relaxation of a slab, 6 runs (80 to 87 atoms): 58 to 192 s each on 16 vCPUs (AMD EPYC, Intel Xeon).", "rev-vdW-DF2 single point on a slab, with a search for lower electronic states, 4 runs (80 to 87 atoms): 29 to 828 s each on 16 vCPUs (AMD EPYC, Intel Xeon).", "r²SCAN+rVV10 single point on a slab, with a search for lower electronic states, 2 runs (80 to 87 atoms): 193 to 343 s each on 16 vCPUs (AMD EPYC).", "optB88-vdW single point on a slab, with a search for lower electronic states, 2 runs (80 to 87 atoms): 49 to 181 s each on 16 vCPUs (AMD EPYC, Intel Xeon).", "RPBE single point on a slab, with a search for lower electronic states, 2 runs (80 to 87 atoms): 56 to 80 s each on 16 vCPUs (AMD EPYC).", "rev-vdW-DF2 force constants of an adsorbate by finite differences in the DFT code, 2 runs (87 atoms): 397 to 496 s each on 16 vCPUs (AMD EPYC)."]}